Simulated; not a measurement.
{"formula": "La8Bi4SbTe3", "space_group": "R-3m", "property": "relaxed structure and formation energy", "method": {"name": "r²SCAN+rVV10", "program": "dft"}, "notes": ["A learned potential took the relaxation's first steps, and DFT finished it. No distortion of lower symmetry was looked for, except any that an order of spins or orbitals brings, so the crystal may be unstable against one.", "The values with spin–orbit coupling rest on a further run, with no atom moved. All the others leave it out.", "The hull is built from a list of measured and predicted phases of these elements, in the same method. Most of those were relaxed by a learned potential and then loosely by DFT, which in a few left the potential's cell as it was.", "Without spin–orbit coupling, which lowers free atoms of Tl, Pb, Bi and Po, the cohesive energy is too high.", "The states at the Fermi level are averaged over about 0.1 eV.", "A label such as La1 counts that element's sites, in the structure's order.", "Our list of phases has no other structure of this formula, so none was compared."], "structure": {"cell": {"a": 9.277, "c": 22.65}, "sites": [["La", "6c", 0, 0, 0.251], ["La", "18h", 0.1649, 0.8351, 0.5833], ["Bi", "3a", 0, 0, 0], ["Bi", "9e", 0.5, 0, 0], ["Sb", "3b", 0, 0, 0.5], ["Te", "9d", 0.5, 0, 0.5]], "relaxed_in": "r²SCAN+rVV10", "before_relaxation": {"source": "a calculated one from the Alexandria database", "space_group": "R-3m", "cell": {"a": 9.314, "c": 22.736}, "sites": [["La", "6c", 0, 0, 0.2505], ["La", "18h", 0.165, 0.835, 0.5829], ["Bi", "3a", 0, 0, 0], ["Bi", "9e", 0.5, 0, 0], ["Sb", "3b", 0, 0, 0.5], ["Te", "9d", 0.5, 0, 0.5]]}}, "values": {"formation_energy_eV_per_atom": -1.56, "energy_above_hull_meV_per_atom": 4, "cohesive_energy_eV_per_atom": 4.96, "band_gap_eV": 0.0, "states_at_fermi_level_per_eV_per_atom": 0.43, "unenhanced_sommerfeld_coefficient_mJ_per_K2_per_mol_of_atoms": 1.01, "density_g_per_cm3": 7.23, "volume_Å3_per_atom": 35.17, "magnetic_order": "none", "formation_energy_with_spin_orbit_eV_per_atom": -1.551, "band_gap_with_spin_orbit_eV": 0.0, "states_at_fermi_level_with_spin_orbit_per_eV_per_atom": 0.43, "dimensions_of_bonding": 3, "is_polar": false, "nearest_neighbours_Å": {"La–Sb": 3.25, "La–Bi": 3.26, "La–Te": 3.29}, "neighbours": {"La1": "3 Bi at 3.26 Å and 3 Te at 3.29 Å", "La2": "1 Sb at 3.25 Å, 3 Bi (2 at 3.27 and 1 at 3.30 Å) and 2 Te at 3.29 Å", "Bi1": "6 La at 3.30 Å [octahedron]", "Bi2": "6 La (2 at 3.26 and 4 at 3.27 Å) [octahedron]", "Sb": "6 La at 3.25 Å [octahedron]", "Te": "6 La at 3.29 Å [TeLa₆ octahedron]"}, "lowest_mixture_of_other_formulas": [{"formula": "La3Bi2Te", "space_group": "Immm", "share_of_atoms": 0.75, "formation_energy_eV_per_atom": -1.51, "structure_is_from": "OQMD"}, {"formula": "La2SbTe", "space_group": "R-3m", "share_of_atoms": 0.25, "formation_energy_eV_per_atom": -1.725, "structure_is_by_analogy": true}], "energy_above_that_mixture_meV_per_atom": 4}, "notes_on_the_results": {"notes": ["Through its 3 Te, La1 shares edges with 3 La, and corners with 9 La (La–Te–La 90 to 180°). Through its 2 Te, La2 shares an edge with 1 La, and corners with 8 La (La–Te–La 89 to 180°). That count leaves out Bi and Sb.", "The formation energy is relative to double hcp La, rhombohedral Bi, rhombohedral Sb and trigonal Te.", "No lower state came from starting with parallel spins."], "on_the_method": {"known_error": "On compounds with a large volume per atom in our tests, it missed measured formation enthalpies by 0.06 eV per atom and volumes by 1.7% on average. Its competing phases and elements may have used any of our builds. Put on one zero, their energies agreed within 0.13 meV per atom in nine of ten, but about one magnetic run in fifty ended in another state."}}, "run_times": {"relaxation_and_ground_state": ["The learned potential PET-MAD, first guess at the structure, which DFT may not use (16 atoms): 9 s on 4 vCPUs (Intel Xeon).", "r²SCAN+rVV10 single point, 2 runs (16 atoms): 19 s (4×4×4 k-mesh, light settings) and 23 s (16 k-points, spin-polarised) on 4 vCPUs (AMD EPYC).", "r²SCAN+rVV10 single point, 2 runs (16 atoms, 4×4×4 k-mesh, spin-polarised, light settings): 11 to 13 s each on 16 vCPUs (AMD EPYC).", "r²SCAN+rVV10 relaxation, 2 runs (16 atoms): 10 s (4×4×4 k-mesh, 5 steps) and 29 s (7×7×7 k-mesh, 3 steps) on 16 vCPUs (AMD EPYC).", "r²SCAN+rVV10 single point with band energies (16 atoms, 108 k-points, bands at 60 k-points): 29 s on 16 vCPUs (AMD EPYC).", "r²SCAN+rVV10 single point with density of states (16 atoms, 50 k-points, 400-point k-mesh for the density of states): 20 s on 16 vCPUs (AMD EPYC).", "r²SCAN+rVV10+SOC single point with density of states (16 atoms, 50 k-points, 400-point k-mesh for the density of states): 52 s on 16 vCPUs (AMD EPYC).", "Together these used 47 vCPU-minutes."]}}